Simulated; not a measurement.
{"formula": "LiVO2F2", "space_group": "P2_1/c", "property": "effective masses", "method": {"name": "r²SCAN without spin–orbit coupling or phonons, as the bare bands' conductivity masses, averaged over each edge's carriers at 300 K", "program": "The DFT code and BoltzTraP2 26.3.1"}, "notes": ["A carrier's mass is the harmonic mean over directions.", "The distance to the next band is the least at one k-point, among the states within 0.1 eV of the edge.", "Values are capped at 50 mₑ. A heavier mass is only rough, and the interpolation's noise can make it far too light.", "Coordinates of k are in the reciprocal axes of the conventional cell.", "The remaining notes are on the crystal's structure and ground state.", "In a chromate or an alkali metal's vanadate, the gap in r²SCAN can be too wide, as four were by 15 to 23% in our tests."], "caution": "Some of these results are doubtful; see the notes after them.", "values": {"electron_mass_mₑ": 4.1, "electron_masses_by_direction_mₑ": {"along b": 1.6, "at 2° from c": 14, "at 2° from the normal to the bc plane": 23}, "electron_density_of_states_mass_mₑ": 5.5, "effective_density_of_conduction_states_at_300_K_per_cm3": 3.2e+20, "conduction_bottom_at": "zone-boundary point k = (0.5, 0, 0)", "distance_to_the_next_conduction_band_eV": 0.0, "hole_mass_mₑ": 3.8, "hole_masses_by_direction_mₑ": {"along c": 2.4, "along b": 2.8, "normal to the bc plane": "over 50"}, "hole_density_of_states_mass_mₑ": 7.7, "effective_density_of_valence_states_at_300_K_per_cm3": 5.4e+20, "valence_top_at": "zone-boundary point k = (0.5, 0.5, 0)", "distance_to_the_next_valence_band_eV": 0.0}, "structure": {"cell": {"a": 7.137, "b": 4.797, "c": 7.446, "beta": 103.97}, "sites": [["Li", "4e", 0.1476, 0.2541, 0.3416], ["V", "4e", 0.338, 0.7311, 0.1556], ["O", "4e", 0.3166, 0.606, 0.951], ["O", "4e", 0.4512, 0.0728, 0.8009], ["F", "4e", 0.1011, 0.5871, 0.1969], ["F", "4e", 0.1906, 0.0538, 0.0965]], "relaxed_in": "r²SCAN", "starting_structure": "a calculated one from the Materials Project"}, "ground_state": {"method": "r²SCAN", "program": "dft", "energy_above_hull_meV_per_atom": 12, "magnetic_order": "none"}, "notes_on_the_results": {"notes": ["Holes, whose edge lies at the zone-boundary point k = (0.5, 0.5, 0): 2.38 mₑ along c, 2.83 along b and 70 normal to the bc plane, with a harmonic mean of 3.81. Their density-of-states mass, with all bands and valleys, is 7.74 mₑ. Two bands meet at the edge, to within 5 meV.", "The remaining notes are on the crystal's structure and ground state.", "The crystal lies 12 meV per atom above another structure of this formula, one from our own calculations in space group Pc."], "on_the_method": {"known_error": "We have no test on bands as narrow as its electrons' and holes', whose masses depend strongly on the functional, and whose real carriers often hop as small polarons."}}, "run_times": {"this_property": ["r²SCAN single point with band energies, 5 runs (24 atoms, 36 k-points): from 14 s to 33 s (both of those: bands at 320 k-points) on 16 vCPUs (Intel Xeon), summing to 1.7 min.", "r²SCAN single point with band energies (24 atoms, 36 k-points, bands at 1 k-point): 14 s on 4 vCPUs (Intel Xeon).", "BoltzTraP2, band interpolation and Boltzmann transport (24 atoms, 7 bands, 525 irreducible k-points): 6 s on 4 vCPUs (Intel Xeon).", "Together these used 29 vCPU-minutes."]}}